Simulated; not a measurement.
{"formula": "Ba4SbS2", "space_group": "Cmcm", "property": "electric field gradients and quadrupole couplings", "method": {"name": "r²SCAN+rVV10", "program": "dft", "known_error": "In our tests on 74 crystals, none a known magnet or with a U, 83 quadrupole couplings lay typically 10% from the measured ones, but small ones can be far off, and in four salts with nearly degenerate d orbitals Fe's Mössbauer splittings were mostly 1.6 to 3 times too large."}, "notes": ["The gradients are for atoms at rest. Vzz is the tensor's principal value of largest size. A coupling is the size of eQVzz/h, for the isotope's tabulated quadrupole moment Q (Stone, IAEA, INDC(NDS)-0833, 2021). A site's number counts its element's sites in the structure's order.", "Spin–orbit coupling is left out, which can move the gradients at and beside Sb. In our tests it moved some heavy elements' by next to nothing, and Bi's in Bi₂Se₃ by over half.", "The gradients are those of the magnetic state, whose order, uneven filling of the orbitals or slight distortion can give a site a gradient or an asymmetry that the structure's symmetry forbids. Where it makes a site's atoms differ, the largest is given. An NQR line leaves out the hyperfine field of that order, which would split it.", "The remaining notes are on the crystal's structure and ground state.", "r²SCAN+rVV10 can give a metal moments that are too large, or that the real one lacks, and can choose the wrong order."], "caution": "Some of these results are doubtful; see the notes after them.", "values": {"sites": {"Ba1": {"Vzz_1e21_V_per_m2": 12.9, "asymmetry": 0.42, "isotope": "137Ba", "quadrupole_coupling_size_MHz": 73.7, "highest_NQR_line_MHz": 37.9}, "Ba2": {"Vzz_1e21_V_per_m2": 2.82, "asymmetry": 0.02, "isotope": "137Ba", "quadrupole_coupling_size_MHz": 16.1, "highest_NQR_line_MHz": 8.04}, "Ba3": {"Vzz_1e21_V_per_m2": 4.33, "asymmetry": 0.16, "isotope": "137Ba", "quadrupole_coupling_size_MHz": 24.7, "highest_NQR_line_MHz": 12.4}, "Sb": {"Vzz_1e21_V_per_m2": -13.0, "asymmetry": 0.55, "Vzz_axis": "along a", "isotope": "121Sb", "quadrupole_coupling_size_MHz": 170, "highest_NQR_line_MHz": 48.6}, "S": {"Vzz_1e21_V_per_m2": 0.83, "asymmetry": 0.62, "isotope": "33S", "quadrupole_coupling_size_MHz": 1.39, "highest_NQR_line_MHz": 0.736}}}, "structure": {"cell": {"a": 4.71, "b": 14.916, "c": 15.276}, "sites": [["Ba", "4a", 0, 0, 0], ["Ba", "4c", 0, 0.4435, 0.25], ["Ba", "8f", 0, 0.2686, 0.6209], ["Sb", "4c", 0, 0.1143, 0.25], ["S", "8f", 0, 0.3671, 0.0563]], "relaxed_in": "r²SCAN+rVV10", "starting_structure": "a calculated one from the Alexandria database"}, "ground_state": {"method": "r²SCAN+rVV10", "program": "dft", "energy_above_hull_meV_per_atom": 53, "magnetic_order": "ferromagnetic", "kind_of_order_is_decided_in_this_method": false}, "notes_on_the_results": {"notes": ["By Löwdin's projections, Sb's p orbital along the axis of Vzz holds 1.36 electrons, and the two across it 1.32 each on average. These counts move charge from anions to cations, so they compare only between sites with like neighbours, and to about 0.03 electron. In our tests an imbalance of under 0.2 electron followed the gradient poorly.", "At Ba1, Ba2, Ba3 and S, a coarser mesh of k-points may change the gradient by up to a quarter, or by 0.04 × 10²¹ V/m² where it is small.", "The remaining notes are on the crystal's structure and ground state.", "The magnetic order is undecided, since a rougher run with opposed spins, which are slight within the atomic spheres, ended near or below parallel spins and wasn't followed up.", "The ground state's bands, in r²SCAN+rVV10, touch or overlap only slightly, and that functional can close a real gap."]}, "run_times": {"this_property": ["r²SCAN+rVV10 single point with electric field gradients, 2 runs (14 atoms, spin-polarised): 76 s (192 k-points) and 1.7 min (450 k-points) on 16 vCPUs (AMD EPYC).", "r²SCAN+rVV10 single point (14 atoms, 192 k-points, spin-polarised): 75 s on 16 vCPUs (AMD EPYC).", "Together these used 67 vCPU-minutes."]}}